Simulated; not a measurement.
{"formula": "RbSbBrF3", "space_group": "P-1", "property": "point defect", "of": {"defect": "Te on Sb's site"}, "method": {"name": "r²SCAN supercell at one k-point, searched from several starting structures in PBEsol, corrected for its size, and set against HSE06's band edges", "program": "VASP 6.6.1, with our DFT code for the band edges and the permittivity, and pydefect 0.10.1 for the correction"}, "notes": ["Charges from +1 to −3 were calculated, in a supercell of 48 atoms whose images lie 9.8 Å apart. There, at one mean-value k-point, away from Γ, VASP relaxed 17 defect structures with PBEsol, and then, with r²SCAN, the best at each charge that the defect held. A relaxation stops, often at its first step in the second functional, once it is predicted to gain under 4 meV more in the first or 8 meV in the second, and that gain is counted. One that runs out of steps may have up to 50 meV left. The size correction (after Kumagai and Oba) uses a static permittivity of 5.6 to 10.1 by axis.", "The band edges are HSE06's, by our DFT code, 4.8 eV apart. Aligned by the mean electrostatic potential, HSE06's valence-band top lies 0.40 eV below r²SCAN's, and its conduction-band bottom 0.19 eV above r²SCAN's, whose gap is 4.18 eV with the supercell's settings. These values leave out spin–orbit coupling, which narrows the ground state's gap by 0.08 eV. Unless it is said below, a deep level stays put while those edges move, so its depth changes by that edge's shift.", "Only the nearest neighbours are listed, so longer bonds may be left out.", "The remaining notes are on the crystal's structure and ground state.", "The gap of a halide in r²SCAN is typically 25 to 35% too narrow, by our tests."], "caution": "Some of these results are doubtful; see the notes after them.", "values": {"stable_charges": null, "transition_levels": null, "formation_energy_with_fermi_level_at_valence_band_top_eV": null, "formation_energy_with_fermi_level_in_mid_gap_eV": null}, "structure": {"cell": {"a": 4.494, "b": 7.7, "c": 8.97, "alpha": 110.45, "beta": 100.04, "gamma": 104.07}, "sites": [["Rb", "2i", 0.0148, 0.189, 0.3504], ["Sb", "2i", 0.314, 0.6608, 0.2078], ["Br", "2i", 0.437, 0.2675, 0.0714], ["F", "2i", 0.2209, 0.2584, 0.6988], ["F", "2i", 0.305, 0.6232, 0.415], ["F", "2i", 0.3962, 0.9446, 0.3189]], "relaxed_in": "r²SCAN", "starting_structure": "a measured one from the Crystallography Open Database"}, "ground_state": {"method": "r²SCAN", "program": "our DFT code", "energy_above_hull_meV_per_atom": 0, "magnetic_order": "none"}, "notes_on_the_results": {"notes": ["The defect's levels aren't settled, since at a charge of −3 the whole cell rearranged. Started from the same rearrangement, the perfect supercell gains nothing that matters in PBEsol, so the rearrangement is the defect's own, and reaches too far for this cell.", "The study goes on without counting those runs of the defect, so none of the numbers below is settled. That leaves no calculated state at a charge of −3, though one there may be stable. It may lie far lower, so any formation energy below may be far too high, and any charge beyond those that were calculated is a guess. As the Fermi level rises through the gap, the defect's charge goes from +1 to −1, then −2. (+1/−1) lies 2.21 eV above the valence-band top and 2.56 eV below the conduction-band bottom. It takes more than one electron at once (negative U), and there the charge 0 lies 0.28 eV higher. (−1/−2) lies 4.00 eV above the valence-band top and 0.77 eV below the conduction-band bottom. A missing state could only deepen the donor level.", "At a charge of +1, it has 4 F at 1.90 to 2.75 Å and 2 Br at 2.78 Å, where Sb had 4 F at 1.96 to 2.82 Å. At a charge of −1, it has 2 F at 2.01 to 2.04 Å and 2 Br at 2.91 Å, where Sb had 3 F at 1.97 Å and 2 Br at 3.07 Å (of which 1 F is now 3.35 Å away), and lies 0.5 Å off the site, and one F atom has moved 1.8 Å away from the defect's site. At a charge of −2, with one unpaired electron and 65% of the atoms' spin on one Te, it has 2 F at 2.06 to 2.46 Å and 1 Br at 2.92 Å, where Sb had 3 F at 1.97 Å and 1 Br at 3.07 Å (of which 1 F is now 3.39 Å away), and lies 0.6 Å off the site, and one F atom has moved 1.9 Å away from the defect's site.", "Formation energy, not settled: 2.06 eV with the Fermi level in mid-gap (0.02 eV at the valence-band top and −1.11 eV at the conduction-band bottom), under the conditions of growth that favour the defect most, with chemical potentials, counted from the elements at 0 K, of −0.01 eV for Te and −0.30 eV for Sb, in equilibrium with Br₂ gas at 1000 K and 1 bar, solid RbBr from the Materials Project, solid Sb₂Te₃ from the Materials Project and solid RbSbF₄ (structure by analogy). Where the energy is below zero, the defect would form until it had moved the Fermi level.", "At a charge of 0 the defect can capture a hole from the valence-band top, which frees 2.49 eV. Its luminescence isn't settled, since its levels aren't, so these numbers are only for information. The atoms then move, by 8.8 amu^½ Å in mass-weighted distance, and give 2.20 eV to phonons, so the emission peaks at 0.29 eV. Of that relaxation, 0.44 eV is the correction for the cell's size, mostly for the ions' polarisation beyond it. The motion and its forces are only those within the cell. By the forces that set off that motion, the phonons' mean energy is 21 meV, and so the Huang–Rhys factor is 104. That makes the band 0.51 eV wide at half its height in the cold, and 0.82 eV at 300 K. The two states' parabolas cross 0.01 eV up, which is the classical barrier to capture without light. Any error in HSE06's gap passes into these energies. This capture is at the level (+1/0), 2.49 eV above the valence-band top and 2.29 eV below the conduction-band bottom. That isn't among the levels above, since the state at a charge of 0 misses being stable by 0.28 eV where it comes nearest. In that state, with one unpaired electron and 64% of the atoms' spin on one Te, it has 3 F at 1.96 to 2.51 Å and 2 Br at 2.84 to 2.86 Å, where Sb had 3 F at 1.97 Å, and lies 0.3 Å off the site.", "At a charge of −3 at least one starting structure didn't settle, or rearranged the whole cell, and is left out.", "These further numbers aren't settled. A state at a charge of −3 isn't counted, since the whole cell rearranged. If it is counted, then by r²SCAN's own states, at +1, 0, −1, −2 and −3, (−1/−3) lies 0.86 eV below the conduction-band bottom."], "on_the_method": {"known_error": "Twenty donors' levels were 0.15 eV from measured ones on average, but the seven deeper than 0.1 eV were 0.4 off and the worst 1.4; formation energies were 0.5 eV off for Schottky and Frenkel pairs, nearly all in halides, and a like calculation of neutral oxygen vacancies was 0.8 eV off."}}, "run_times": {"this_property": ["Our DFT code, r²SCAN single point (12 atoms, 45 k-points): 10 s on 4 vCPUs (Intel Xeon).", "Our DFT code, r²SCAN single point (12 atoms, 168 k-points): 9 s on 16 vCPUs (AMD EPYC).", "Our DFT code, HSE06 single point with band energies (12 atoms, 24 k-points, bands at 5 k-points): 96 s on 16 vCPUs (AMD EPYC).", "Our DFT code, r²SCAN single point with band energies (12 atoms, 84 k-points, bands at 4 k-points): 15 s on 4 vCPUs (Intel Xeon).", "Our DFT code, r²SCAN DFPT Γ-point phonons, permittivity and Born charges with their ground state (12 atoms, 45 k-points, further k-points of its own for the field's response): 31 s on 16 vCPUs (AMD EPYC).", "pydefect, finite-size charge corrections, 20 runs: 2 to 3 s each on 4 vCPUs (AMD EPYC), summing to 46 s.", "Its runs, timed or not, include those on the perfect crystal, and any on an element, but not those behind its hull of competing phases."]}}